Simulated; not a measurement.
{"formula": "InSbS", "space_group": "C2/m", "property": "point defect", "of": {"defect": "S vacancy"}, "method": {"name": "HSE06 supercell at one k-point, with the atoms held where r²SCAN+rVV10 left them after a search in PBEsol, and corrected for its size", "program": "VASP 6.6.1, with our DFT code for the band gap and the permittivities, and pydefect 0.10.1 for the correction", "known_error": "Seven anion vacancies' levels were 0.5 eV from measured ones on average."}, "notes": ["Charges from +2 to −2 were calculated, in a supercell of 48 atoms whose images lie 11.2 Å apart. There, at one mean-value k-point, away from Γ, VASP relaxed 15 defect structures with PBEsol, and then, with r²SCAN+rVV10, the best at each charge that the defect held. A relaxation stops, often at its first step in the second functional, once it is predicted to gain under 4 meV more in the first or 8 meV in the second, and that gain is counted. One that runs out of steps may have up to 50 meV left. The size correction (after Kumagai and Oba) uses a static permittivity of 7.8 to 12.8 by axis.", "The remaining notes are on the crystal's structure and ground state.", "Without spin–orbit coupling, a narrow gap in r²SCAN+rVV10 of a compound of Sb, Te, Hg or Tl can be too wide as well as too narrow."], "caution": "Some of these results are doubtful; see the notes after them.", "structure": {"cell": {"a": 12.235, "b": 3.984, "c": 7.87, "beta": 112.81}, "sites": [["In", "4i", 0.176, 0, 0.1063], ["Sb", "4i", 0.1584, 0, 0.448], ["S", "4i", 0.3891, 0, 0.1122]], "relaxed_in": "r²SCAN+rVV10", "starting_structure": "a calculated one from the Alexandria database"}, "values": {"host_band_gap_eV": 1.41, "stable_charges": [0, -2], "further_charges_may_be_stable": true, "transition_levels": [{"charges": "0/-2", "above_valence_band_eV": 1.25, "below_conduction_band_eV": 0.16}]}, "ground_state": {"method": "r²SCAN+rVV10", "program": "our DFT code", "energy_above_hull_meV_per_atom": 57, "magnetic_order": "none"}, "notes_on_the_results": {"notes": ["VASP then ran HSE06 on five of the defect's structures and on the perfect cell, with the atoms held. Those are the states that were stable in r²SCAN or might become so, and the hybrid hasn't tested any other charge. The valence-band top is the perfect cell's highest level, moved by r²SCAN's step from its k-point to the true top, and the gap of 1.4 eV is HSE06's by our DFT code. These values leave out spin–orbit coupling, which narrows the ground state's gap by 0.06 eV.", "A charge of +1 or +2 isn't counted, since its last carriers may belong to the host, and stay near the defect only in so small a cell. But it may be a real state of the defect.", "As the Fermi level rises through the gap, the defect's charge seems to go from +2 to +1, then 0, then −2. (+2/+1) isn't settled, and came out 0.04 eV above the valence-band top and 1.37 eV below the conduction-band bottom. (+1/0) isn't settled, and came out 0.05 eV above the valence-band top and 1.36 eV below the conduction-band bottom. (0/−2) lies 1.25 eV above the valence-band top and 0.16 eV below the conduction-band bottom. It takes more than one electron at once, but there the charge −1 lies 0.04 eV higher, so near that a negative U isn't shown.", "Counting from the valence-band top, the study from r²SCAN+rVV10's energies, in the same gap, has (0/−1) at 1.13 eV; (−1/−2) at 1.15 eV.", "At a charge of 0, its 3 nearest In (at first 2.55 to 2.59 Å away) move about 0.25 Å inwards. At a charge of +1, with one unpaired electron and 56% of the atoms' spin on two Sb and two In, its 3 nearest In (at first 2.55 to 2.59 Å away) move by up to 0.8 Å outwards and 0.4 Å inwards. At a charge of −2, its 3 nearest In (at first 2.55 to 2.59 Å away) move by 0.1 to 0.5 Å inwards. At a charge of +2, its 3 nearest In (at first 2.55 to 2.59 Å away) move by 0.4 to 0.6 Å outwards.", "That near the valence-band top, and at so high a charge, (+2/+1) may not lie in the gap at all, given the error of the correction for the cell's size. That near the conduction-band bottom, and at so high a charge, (0/−2) may not lie in the gap at all, given the error of the correction for the cell's size.", "The remaining notes are on the crystal's structure and ground state.", "The crystal lies 57 meV per atom above another structure of this formula, one from our own calculations in space group Pnma."]}, "run_times": {"this_property": ["Our DFT code, r²SCAN single point, 2 runs (6 atoms): 3 s (60 k-points) and 10 s (240 k-points) on 4 vCPUs.", "Our DFT code, r²SCAN single point with band energies (6 atoms, 60 k-points, bands at 114 k-points): 4 s on 16 vCPUs (AMD EPYC).", "Our DFT code, r²SCAN single point with band energies, 4 runs (6 atoms): from 3 s (60 k-points, bands at 11 k-points) to 12 s (108 k-points, bands at 4 k-points) on 4 vCPUs, summing to 24 s.", "Our DFT code, HSE06 single point with band energies (6 atoms, 108 k-points, bands at 5 k-points): 82 s on 16 vCPUs (AMD EPYC).", "Our DFT code, r²SCAN DFPT Γ-point phonons, permittivity and Born charges with their ground state (6 atoms, 108 k-points, further k-points of its own for the field's response): 32 s on 16 vCPUs (AMD EPYC).", "pydefect, finite-size charge corrections, 20 runs: 2 to 4 s each on 4 vCPUs, summing to 43 s.", "Its runs, timed or not, include those on the perfect crystal, and the semilocal search for the defect's structures."]}}